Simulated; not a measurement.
{"formula": "K6ZnF12", "space_group": "R-3", "property": "magnetic ground state among collinear orders", "method": {"name": "r²SCAN", "program": "dft", "known_error": "On oxides and halides that come out as metals without a U in our tests, it told rightly whether a magnet has a net moment or is an antiferromagnet in 25 of 44, and gave moments to 32 of 38 that have no magnetic order. Its competing phases and elements may have used any of our builds. Put on one zero, their energies agreed within 0.13 meV per atom in nine of ten, but about one magnetic run in fifty ended in another state."}, "notes": ["The moments are spins alone, and a site's is that within a sphere whose radius is about 0.4 of its atom's shortest bond.", "A label such as F1 counts that element's sites, in the structure's order.", "r²SCAN can give a metal moments that are too large, or that the real one lacks, and can choose the wrong order."], "caution": "Some of these results are doubtful; see the notes after them.", "structure": {"cell": {"a": 10.838, "c": 10.237}, "sites": [["K", "18f", 0.0573, 0.4852, 0.3271], ["Zn", "3a", 0, 0, 0], ["F", "18f", 0.0349, 0.1651, 0.8948], ["F", "18f", 0.0673, 0.4934, 0.0603]], "relaxed_in": "r²SCAN", "starting_structure": "a calculated one from the Alexandria database"}, "values": {"magnetic_order": "ferromagnetic", "kind_of_order_is_decided_in_this_method": true, "net_moment_μB_per_formula_unit": 4.0, "magnetisation_T": 0.13, "site_moments_μB": {"Zn": 0.27, "F1": 0.12, "F2": 0.48}, "spin_polarisation_at_fermi_level_percent": -100, "whole_band_gap_of_the_insulating_spin_eV": 6.85, "list_of_orders": [{"order": "parallel spins", "energy_meV_per_magnetic_atom": 0}, {"order": "spins opposed in all of the Zn–Zn pairs at 7.13 Å", "energy_meV_per_magnetic_atom": 10.1}, {"order": "spins opposed in 1/6 of the Zn–Zn pairs at 7.13 Å", "energy_meV_per_magnetic_atom": 645}, {"order": "spins opposed in 1/3 of the Zn–Zn pairs at 7.13 Å", "energy_meV_per_magnetic_atom": 1298}]}, "ground_state": {"method": "r²SCAN", "program": "dft", "energy_above_hull_meV_per_atom": 50}, "notes_on_the_results": {"notes": ["By their coarse meshes of k-points, the list's energies can be several meV off.", "The polarisation is averaged over about 0.1 eV, and is negative since it favours the minority spin.", "This is the lowest state found from eight collinear starts. The list's distances and energies, per Zn, are from rougher runs with fewer k-points, on the structure relaxed from parallel spins. With the full k-points, and relaxed only where that promised a gain, the best other state lies 10.2 meV per Zn higher. The list leaves out further states, from +1300 up.", "Its largest moments lie on anions, and r²SCAN could have missed a gap that needs a distortion, or an order of the orbitals or charges.", "The ground state's Fermi level lies less than 0.1 eV above a gap of about 0.6 eV, with 1 electron between them for every 19 atoms, and less than 0.1 eV below a gap of about 0.6 eV, with 1 hole between them for every 19 atoms. It is a half-metal, with its gap in the majority spin. The crystal's carriers and moments are those of holes in its anions' p bands. A functional without exact exchange spreads such holes too far, and so can a hybrid on the same symmetric structure. A real crystal would probably trap them, on single anions or in bonds between two, and not be a magnetic metal."]}}